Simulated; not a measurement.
{"formula": "La3Ru4Ge4", "space_group": "I-43m", "property": "relaxed structure and formation energy", "method": {"name": "r²SCAN", "program": "dft", "known_error": "On alloys and other crystals with few anions or none in our tests, it missed measured formation enthalpies by 0.05 eV per atom and volumes by 1.5% on average. Its competing phases and elements may have used any of our builds. Put on one zero, their energies agreed within 0.13 meV per atom in nine of ten, but about one magnetic run in fifty ended in another state."}, "notes": ["A learned potential took the relaxation's first steps, and DFT finished it. No distortion of lower symmetry was looked for, except any that an order of spins or orbitals brings, so the crystal may be unstable against one.", "The hull is built from a list of measured and predicted phases of these elements, in the same method. Most of those were relaxed by a learned potential and then loosely by DFT, which in a few left the potential's cell as it was.", "In our tests the cohesive energies of 22 transition metals missed by 0.4 eV per atom on average, and a compound carries its elements' errors in proportion.", "The states at the Fermi level are averaged over about 0.1 eV.", "The formation energy is relative to double hcp La, hcp Ru and diamond Ge.", "Our list of phases has no other structure of this formula, so none was compared."], "structure": {"cell": {"a": 7.665}, "sites": [["La", "6b", 0, 0.5, 0.5], ["Ru", "8c", 0.129, 0.129, 0.129], ["Ge", "8c", 0.3107, 0.3107, 0.3107]], "relaxed_in": "r²SCAN", "before_relaxation": {"source": "a calculated one from the Alexandria database", "space_group": "I-43m", "cell": {"a": 7.706}, "sites": [["La", "6b", 0, 0.5, 0.5], ["Ru", "8c", 0.1293, 0.1293, 0.1293], ["Ge", "8c", 0.3106, 0.3106, 0.3106]]}}, "values": {"formation_energy_eV_per_atom": -0.694, "energy_above_hull_meV_per_atom": 47, "cohesive_energy_eV_per_atom": 5.47, "band_gap_eV": 0.0, "states_at_fermi_level_per_eV_per_atom": 0.84, "unenhanced_sommerfeld_coefficient_mJ_per_K2_per_mol_of_atoms": 1.97, "density_g_per_cm3": 8.2, "volume_Å3_per_atom": 20.47, "magnetic_order": "none", "dimensions_of_bonding": 3, "is_polar": false, "nearest_neighbours_Å": {"Ru–Ge": 2.41, "La–Ge": 3.14}, "neighbours": {"La": "8 Ge (4 at 3.14 and 4 at 3.67 Å), 4 Ru at 3.17 Å and 4 La at 3.83 Å", "Ru": "4 Ge (1 at 2.41 and 3 at 2.53 Å), 3 Ru at 2.80 Å and 3 La at 3.17 Å", "Ge": "4 Ru (1 at 2.41 and 3 at 2.53 Å) and 6 La (3 at 3.14 and 3 at 3.67 Å)"}, "lowest_mixture_of_other_formulas": [{"formula": "LaRuGe", "space_group": "P4/nmm", "share_of_atoms": 0.545, "formation_energy_eV_per_atom": -0.743, "structure_is_from": "the Materials Project"}, {"formula": "LaRu2Ge2", "space_group": "I4/mmm", "share_of_atoms": 0.455, "formation_energy_eV_per_atom": -0.738, "structure_is_from": "the Materials Project"}], "energy_above_that_mixture_meV_per_atom": 47}, "notes_on_the_results": {"notes": ["The relaxed crystal is itself among the listed phases, one from Alexandria.", "No lower state came from starting with parallel or opposed spins."]}, "run_times": {"relaxation_and_ground_state": ["The learned potential PET-MAD, first guess at the structure, which DFT may not use (11 atoms): 12 s on 4 vCPUs (AMD EPYC).", "r²SCAN single point, 6 runs (11 atoms): from 11 s (6×6×6 k-mesh, light settings) to 19 s (6×6×6 k-mesh, spin-polarised, light settings) on 4 vCPUs (AMD EPYC), summing to 1.7 min.", "r²SCAN single point, 5 runs (spin-polarised, light settings): from 10 s to 25 s (both of those: 22 atoms, 108 k-points) on 16 vCPUs (AMD EPYC), summing to 90 s.", "r²SCAN relaxation (11 atoms, 6×6×6 k-mesh, 5 steps): 21 s on 4 vCPUs (AMD EPYC).", "r²SCAN single point with band energies (11 atoms, 6×6×6 k-mesh, bands at 50 k-points): 29 s on 4 vCPUs (AMD EPYC).", "Together these used 35 vCPU-minutes."]}}